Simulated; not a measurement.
{"fragment": "cyclo[CH2CH2CH2CH2CH]", "formula": "C5H9", "face": "η₂-CuAl(001)", "about": "Part of a network of reactions for the thermal atomic layer deposition of CuAl on itself. The slab was cut from the crystal at rev-vdW-DF2's lattice (a = 12.064, b = 4.085, c = 6.914 Å), and is 11.3 Å thick, with its lowest 70% of atoms held and Al and Cu outermost. That cell is monoclinic, with β = 124.9°. In rev-vdW-DF2 it had the lowest surface energy of 43 endings of 6 low-index faces that aren't polar, each in its smallest cell, at chemical potentials midway between those of the film's equilibria with its two neighbouring solids. In rev-vdW-DF2's tests of this slab with Cl, CO and an adatom, a finer k-mesh than the energies' moved an energy of adsorption by up to 0.02 eV (1.6%), a wider cell (where the site was the same) by 0.01 eV (1.1%), and more held layers by 0.05 eV (3.6%), where the percentages are of those energies' mean size. The film is taken to be this form of the crystal, though it may grow in another, or be amorphous.", "method": "Plane-wave PAW DFT. rev-vdW-DF2 made the structures and vibrations, from starts that learned potentials proposed, and r²SCAN+rVV10, optB88-vdW and RPBE are single points on those structures. optB88-vdW is close kin to rev-vdW-DF2, so their agreement shows little, and RPBE has no dispersion, so it binds large fragments too weakly. A star marks what is adsorbed. Each fragment is alone in its cell on a clean face, where a film that grows is crowded and rough. Energies are electronic, with no zero-point energy unless they say so. The slab is Al60Cu55, with its lowest 80 atoms held, in a cell of 1.23 nm² by 30 Å, with a dipole correction. Its k-mesh is 2×2 shifted for structures and 3×3 shifted for energies, which are extrapolated from a Gaussian smearing of 0.2 eV. Each energy had a search for lower electronic states. rev-vdW-DF2's also tested for a magnet, and the other methods have spin only where it found one. Free molecules and solids were relaxed in rev-vdW-DF2 too, in cells and meshes of their own, and each method has one cutoff for them and the slab. Atoms count as bonded within 1.22 times the sum of their covalent radii plus 0.1 Å, and hollows of different stacking aren't told apart. Wavenumbers are with the slab held still, so by the reduced mass the stretch of a bond to one of its atoms is too low, by up to about half where that atom is much the lighter.", "search": "The learned potential PET-MAD relaxed 112 starts, which were made by docking it at random sites. It then tried 96 changes to the lowest. Another learned potential relaxed 144 more starts. DFT relaxed 5 of the proposed structures.", "known_errors": ["Against 9 binding energies of H, O and small molecules on Ru, Rh and Ir, derived from measurements, the mean absolute error was 0.33 eV (29% of the mean size) in rev-vdW-DF2, 0.49 (43%) in r²SCAN+rVV10, 0.33 (29%) in optB88-vdW and 0.29 (25%) in RPBE. In rev-vdW-DF2, all of them were too strong. RPBE's error is mostly that of NH₃ and two alkanes, which it binds too weakly or not at all. In rev-vdW-DF2, 7 differences between them of over 0.2 eV (0.61 on average) were 25% off, and 100% had the right sign. So rev-vdW-DF2 missed our pass mark (0.2 eV and 25%, with differences under 50% off and 85% right in sign). Trends between faces are barely tested. No measured case had a halogen, a precursor or a large ligand, or was on Mo or a compound.", "A random 75 early fragments were searched again, about three times as hard and from another seed. In rev-vdW-DF2 that found a state over 0.1 eV lower (3% of a mean formation energy) in 6 of them, by at most 0.8 eV. The larger ones among them had had about 50 to 65 starts on PET-MAD, where later ones have 112."], "first_starts_that_became_something_else_on_PET-MAD": {"cyclo[CH2CH2CH2CHCH]* + H*": 3}, "formation_energy_eV": {"reaction": "5 CH4(g) → cyclo[CH2CH2CH2CH2CH]* + 5.5 H2(g)", "rev-vdW-DF2": 3.15, "r²SCAN+rVV10": 3.67, "optB88-vdW": 3.05, "RPBE": 4.59, "range": "1.54 eV, 43% of their mean size (0.62 eV without RPBE)", "signs": "agree"}, "in_rev-vdW-DF2": {"bonded": "C to 1 Al", "bonds_to_the_slab_Å": {"C1–Al(s)": [2.02]}, "own_bonds_Å": {"C1–C3": 1.54, "C3–C6": 1.53, "C6–C9": 1.53, "C1–C12": 1.55, "C9–C12": 1.54}, "bader_charge_e": -0.76, "bader_charges_e": {"C1": -0.59, "C3": 0.04, "C6": 0.04, "C9": 0.03, "C12": 0.03}, "work_function_eV": {"clean": 4.09, "with_it": 3.94}, "largest_move_of_a_slab_atom_Å": 0.37, "poses_and_their_eV_above_it_on_the_structures_mesh": [["C to 1 Al", 0.0], ["C to 1 Al", 0.05]], "structure_Å": "C1 0.00 0.00 2.24; H2 -0.40 -0.86 2.81; C3 -0.76 1.26 2.69; H4 -0.78 2.03 1.88; H5 -1.81 1.07 2.94; C6 0.07 1.83 3.85; H7 -0.13 1.25 4.77; H8 -0.16 2.89 4.07; C9 1.51 1.61 3.38; H10 1.77 2.39 2.65; H11 2.25 1.65 4.19; C12 1.47 0.24 2.68; H13 1.83 -0.57 3.33; H14 2.19 0.22 1.82; Al(s) -0.32 -0.59 0.34"}, "run_times": ["a search for a fragment's poses with the learned potential PET-MAD (129 atoms): 716 s on 16 vCPUs (AMD EPYC).", "relaxations with a learned potential, and not DFT (129 atoms): 9 s on one shared H100.", "rev-vdW-DF2 relaxation of a slab, 6 runs (115 to 129 atoms): 109 to 418 s each on 16 vCPUs (AMD EPYC, Intel Xeon).", "rev-vdW-DF2 single point on a slab, with a search for lower electronic states, 3 runs (115 to 129 atoms): 36 to 673 s each on 16 vCPUs (AMD EPYC).", "r²SCAN+rVV10 single point on a slab, with a search for lower electronic states, 2 runs (115 to 129 atoms): 228 s each on 16 vCPUs (AMD EPYC).", "optB88-vdW single point on a slab, with a search for lower electronic states, 2 runs (115 to 129 atoms): 135 to 166 s each on 16 vCPUs (Intel Xeon).", "RPBE single point on a slab, with a search for lower electronic states, 2 runs (115 to 129 atoms): 85 to 92 s each on 16 vCPUs (AMD EPYC).", "rev-vdW-DF2 force constants of an adsorbate by finite differences in the DFT code, 3 runs (129 atoms): 873 to 1,852 s each on 16 vCPUs (Intel Xeon)."]}